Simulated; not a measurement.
{"formula": "LiFePO4", "space_group": "Pnma", "property": "relaxed structure and ground state", "method": {"name": "vdW-DF3-opt2", "program": "VASP 6.6.1", "in_general": "The crystal is relaxed with density functional theory in VASP, a plane-wave PAW code, using vdW-DF3-opt2, a nonlocal van der Waals functional, with spin. DFT starts from a learned potential's guess (PET-MAD or PET-OMat) where that lies near the starting structure, and from the starting structure too where the guess goes far. A few collinear magnetic orders are tried wherever a moment survives, and the relaxation keeps the starting symmetry unless such an order lowers it. All this is at 0 K, for perfectly ordered crystals, without zero-point energy, spin–orbit coupling or a Hubbard U. VASP gives the energies, forces and stresses, and our own optimiser moves the atoms and the cell, with the stress corrected for the finite cutoff.", "caveats": ["This functional's exchange is a GGA's, which makes a magnetic insulator's gap far too narrow, or closes it. In our test rev-vdW-DF2 gave NiCl₂ 1.0 eV, where HSE06 gave 4.2."]}, "notes": ["This functional's exchange is a GGA's, which makes a magnetic insulator's gap far too narrow, or closes it. In our test rev-vdW-DF2 gave NiCl₂ 1.0 eV, where HSE06 gave 4.2."], "structure": {"cell": {"a": 10.26, "b": 5.99, "c": 4.682}, "sites": [["Li", "4a", 0, 0, 0], ["Fe", "4c", 0.218, 0.25, 0.4742], ["P", "4c", 0.4051, 0.25, 0.9222], ["O", "4c", 0.0441, 0.25, 0.7095], ["O", "4c", 0.4062, 0.25, 0.2497], ["O", "8d", 0.1675, 0.5442, 0.2879]], "relaxed_in": "vdW-DF3-opt2", "starting_structure": "a measured one from the Crystallography Open Database", "before_relaxation": {"space_group": "Pnma", "cell": {"a": 10.336, "b": 6.006, "c": 4.693}, "sites": [["Li", "4a", 0, 0, 0], ["Fe", "4c", 0.2178, 0.25, 0.4749], ["P", "4c", 0.4051, 0.25, 0.9184], ["O", "4c", 0.0426, 0.25, 0.7055], ["O", "4c", 0.4029, 0.25, 0.2431], ["O", "8d", 0.1657, 0.5468, 0.285]]}}, "values": {"volume_Å3_per_atom": 10.28, "density_g_per_cm3": 3.64, "formation_energy_eV_per_atom": -2.065, "band_gap_eV": 0.37, "least_direct_gap_eV": 0.37, "magnetic_order": "antiferromagnetic", "net_spin_moment_μB_per_formula_unit": 0.0, "largest_atomic_spin_moment_μB": 3.28}, "measured": ["Measured at 293 K: a = 10.336 Å, b = 6.006 Å and c = 4.693 Å (Janssen et al., Chemistry of Materials, 2013; COD 4001845). The relaxed volume is 1.2% smaller. In the measured cell, the relaxed fractional coordinates put every atom within 0.05 Å of its measured place."], "notes_on_the_results": {"notes": ["Relaxed LiFePO₄: space group Pnma, 28 atoms in the primitive cell, 10.28 Å³ per atom, 3.64 g/cm³", "Neighbours: Li has 6 O (2 at 2.07, 2 at 2.13 and 2 at 2.20 Å) [LiO₆ octahedron, angles 71 to 109°]. Fe has 6 O at 2.03 to 2.25 Å [FeO₆ octahedron, uneven bonds, angles 66 to 120°]. P has 4 O (1 at 1.53, 1 at 1.55 and 2 at 1.57 Å). O1 has 1 P at 1.55 Å, 2 Li at 2.07 Å and 1 Fe at 2.10 Å. O2 has 1 P at 1.53 Å, 2 Li at 2.13 Å and 1 Fe at 2.20 Å. O3 has 1 P at 1.57 Å, 2 Fe at 2.03 and 2.25 Å and 1 Li at 2.20 Å. The shortest Li–Li distance is 3.00 Å, Li–Fe 3.26 Å and Fe–Fe 3.86 Å.", "Formation energy: −2.065 eV per atom, from bcc Li (space group Im-3m), ferromagnetic bcc Fe (space group Im-3m), black P (space group Cmce; measured enthalpies start from red P or else from white P, which lies higher) and O₂ molecules.", "Magnetism: antiferromagnetic, with no net moment. Spins are opposed in all of the Fe–Fe pairs at 3.86 Å and in none at 4.68 Å. The spins form alternating (010) layers, 3.0 Å apart. The moments within atomic spheres, whose radii are about 0.4 of each atom's shortest bond and so grow with it, are Fe ±3.28, O1 ±0.03 μB.", "This is the lowest state found from 14 collinear starts. On the structure relaxed from parallel spins, rougher runs with fewer k-points give the states these energies in meV per Fe, by the share of Fe–Fe pairs that are opposed: this order (all at 3.85 Å, all at 5.41 Å and none at 5.56 Å), −24; half at 3.85 Å, half at 5.41 Å and none at 5.56 Å, −22; half at 3.85 Å, half at 5.41 Å and all at 5.56 Å, −21; half at 3.85 Å, half at 5.41 Å and half at 5.56 Å, −20; parallel, 0. With each relaxed and with the full k-points, this state lies 25 meV per Fe below parallel spins. The list leaves out further states, from −16.2 up.", "Band gap (vdW-DF3-opt2): 0.37 eV, direct, at the zone-boundary point k = (0, 0.5, 0.5). Here k is in the reciprocal axes of the conventional cell."]}, "run_times": {"this_calculation": ["The learned potential PET-OMat, first guess at the structure, which DFT may not use (28 atoms): 9 s on 4 vCPUs (Intel Xeon).", "VASP, vdW-DF3-opt2 single point, 19 runs: from 58 s (28 atoms, 36 k-points, light settings) to 15 min (56 atoms, 16 k-points, spin-polarised, light settings) on 32 vCPUs, summing to 1.9 h.", "The learned potential PET-OMat, finite-difference Hessian to precondition DFT's relaxation, 2 runs (28 atoms): 9 to 13 s each on 4 vCPUs (Intel Xeon).", "VASP, vdW-DF3-opt2 relaxation, 2 runs (28 atoms, 36 k-points, spin-polarised): 8.8 min (3 steps) and 13 min (5 steps) on 32 vCPUs (AMD EPYC).", "VASP, vdW-DF3-opt2 single point with band energies (28 atoms, 105 k-points, bands at 140 k-points, spin-polarised): 26 min on 32 vCPUs (AMD EPYC).", "Together these used 85 vCPU-hours."]}}